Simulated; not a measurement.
{"formula": "Ti6Al2Ge", "space_group": "P-62m", "property": "altermagnetism and spin splitting", "method": {"name": "r²SCAN", "program": "dft", "known_error": "Its classing of a given order agreed with a second analysis for all 137 antiferromagnets in our tests, so it is as sure as the calculated order and structure."}, "notes": ["The remaining notes are on the crystal's structure and ground state.", "r²SCAN can give a metal moments that are too large, or that the real one lacks, and can choose the wrong order."], "caution": "The crystal's structure or ground state is in some doubt; see the notes after the results.", "structure": {"cell": {"a": 7.289, "c": 3.28}, "sites": [["Ti", "3f", 0.2698, 0, 0], ["Ti", "3g", 0.6094, 0, 0.5], ["Al", "2c", "1/3", "2/3", 0], ["Ge", "1b", 0, 0, 0.5]], "relaxed_in": "r²SCAN", "starting_structure": "a calculated one from the Alexandria database"}, "values": {"is_altermagnet": false, "largest_spin_moment_within_a_sphere_μB": 0.69}, "ground_state": {"method": "r²SCAN", "program": "dft", "energy_above_hull_meV_per_atom": 51, "magnetic_order": "antiferromagnetic"}, "notes_on_the_results": {"notes": ["In the calculated order, spins are opposed in all of the Ti2–Ti2 pairs at 3.28 Å and in all at 3.90 Å. An element's sites are numbered as they come in the structure. The real crystal's pattern can be another.", "It isn't an altermagnet, since a translation takes one spin's atoms to the other's, which makes the two spins' bands the same at every k-point. None of the orders that were searched is one.", "The remaining notes are on the crystal's structure and ground state.", "In its magnetic order, a distortion strains the crystal by up to 0.3%, which is averaged out in the structure that is given."]}}